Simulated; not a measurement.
{"molecule": "dmap", "what": "The cross section and rate for the ionisation of 1-dimethylamino-2-propoxyl radical by electrons, with its polarisability, in the gas", "formula": "C5H12NO", "smiles": "C[C@H]([O])CN(C)C", "about": "Each species is calculated as one molecule in vacuum, in its lowest form found. Molecules are chosen to fill series, and some have never been made.", "method": {"structure": "The lowest form found of the neutral, a doublet, from starts that the learned potential OrbMol-v2 proposed. It was relaxed in ωB97X-D3(BJ), in PySCF.", "cross_section": "The binary-encounter-Bethe (BEB) model of Kim and Rudd (Phys. Rev. A 50, 3954), a formula with no fitted constant, on the binding and kinetic energies of Hartree–Fock orbitals from PySCF 2.15.1. Those are in def2-TZVP. The level with the largest share (83%) of the orbital that ωB97X-D3(BJ)'s ion lacks is moved to ωB97M-V's vertical ionisation energy, as is any that lies above that, and the others keep Hartree–Fock's energies, which are often too deep. The rates depend strongly on those levels, so they're rougher than the peak. It's the total over all the ions that a collision gives, but leaves out excitation followed by autoionisation. Orbitals of like energies are listed together.", "on_G₀W₀'s_levels": "The same sum, on ωB97X-D3(BJ)'s orbitals in that basis, with their binding energies from PySCF's G₀W₀ (density-fitted, by analytic continuation), and with no level moved. Each estimates a band of the photoelectron spectrum, without spin–orbit coupling, though beyond about 20 eV a real band often breaks up into satellites. Levels that DFT puts deeper than 40 eV only keep DFT's energies, and are marked so. A level's make-up is Löwdin's, in the free atoms' orbitals. Each spin has levels of its own, which only roughly stand for the ion's multiplets.", "dipole_and_polarisability": "ωB97M-V without its VV10 term, in PySCF, with all electrons in x2c-TZVPPall and diffuse functions. The polarisability is the electronic part alone, from the dipole in small static fields."}, "checks_against_measurements": ["On 13 measured peak cross sections of main-group molecules (etchants, CO2 and halides of Si, Ga, Ge and Sn), BEB on Hartree–Fock's levels is off by a mean of 1.54 Å² (20.6%), and it misses the limits that were set beforehand (20% in values, 50% in their differences, and 85% of those with the right sign). Its mean signed error is -9.8%, and its largest is 3.71 Å². Its differences between related molecules are 38% off, and 10 of the 11 that are clearly not zero have the right sign. On those 13, BEB on G₀W₀'s levels is off by 22.7%, and misses the limits too. On 7 more (alcohols, oxides of nitrogen and C2H2), which are too few to judge, the two are off by 12.5% and 20.6%, or 16.1% and 19.5% with a rough value for SiMe4.", "The rates, and the cross sections away from the peak, aren't checked.", "On 240 measured photoelectron bands up to 20 eV, of 50 small closed-shell molecules with no metal (matched in order), G₀W₀ is off by a mean of 0.24 eV (1.6%) and at most 1.0 eV, which passes the limit of 3% that was set beforehand. On 58 measured first bands of closed shells, many with heavy atoms, G₀W₀ is off by a mean of 0.15 eV (1.3%) and at most 0.5 eV, which passes the limit of 3% that was set beforehand. Radicals' aren't checked.", "On 16 measured polarisabilities (of hydrides, halides, three metallocenes and OsO4), ωB97M-V is off by a mean of 0.31 Å³ (3.6%), which passes the limit of 6% that was set beforehand, as do its trends. It had no case like this one, so this counts as unchecked."], "vertical_ionisation_energy_eV": {"ωB97M-V": 8.11, "PBE0-D3(BJ)": 7.95, "r²SCAN-D4": 7.87, "B2GP-PLYP-D3(BJ)": 8.08, "CCSD(T)": 8.2}, "Hartree–Fock_orbitals_[binding_eV,kinetic_eV,electrons]": [[9.2, 46.1, 1], [9.4, 44.8, 1], [11.6, 52.0, 1, "moved to the ionisation energy"], [12.3, 47.8, 1], [13.2, 41.6, 1], [13.5, 34.7, 1], [13.9, 36.0, 4], [14.1, 31.4, 2], [14.6, 32.4, 3], [14.8, 27.9, 1], [15.3, 30.7, 2], [15.7, 41.6, 1], [16.1, 42.3, 1], [16.6, 37.1, 2], [17.0, 36.8, 1], [17.2, 30.8, 1], [17.6, 31.5, 1], [17.7, 35.1, 1], [18.2, 34.2, 1], [18.5, 38.5, 1], [19.0, 47.6, 1], [21.1, 40.0, 2], [22.6, 41.0, 2], [25.8, 37.2, 4], [27.5, 41.2, 1], [28.0, 40.0, 1], [33.5, 48.5, 2], [35.2, 63.6, 1], [38.4, 74.8, 1], [306.2, 436.0, 10], [423.0, 601.8, 2], [560.3, 794.5, 2]], "BEB_cross_section_Å²": {"10 eV": 0.234, "12 eV": 0.645, "15 eV": 1.58, "20 eV": 4.75, "30 eV": 10.1, "50 eV": 14.9, "70 eV": 16.2, "100 eV": 16.1, "200 eV": 13.1, "500 eV": 7.79, "1000 eV": 4.75}, "its_peak": {"eV": 80, "Å²": 16.3}, "BEB_rate_coefficient_for_Maxwellian_electrons_m³_per_s": {"kT = 2 eV": {"value": 3.7e-16, "with_the_methods'_highest_and_lowest_ionisation_energies": [3.6e-16, 3.9e-16]}, "kT = 3 eV": {"value": 2.7e-15, "with_the_methods'_highest_and_lowest_ionisation_energies": [2.7e-15, 2.8e-15]}, "kT = 5 eV": {"value": 1.8e-14, "with_the_methods'_highest_and_lowest_ionisation_energies": [1.8e-14, 1.8e-14]}, "kT = 10 eV": {"value": 1e-13, "with_the_methods'_highest_and_lowest_ionisation_energies": [1e-13, 1e-13]}}, "on_G₀W₀'s_levels": {"G₀W₀_levels_[binding_eV,kinetic_eV,electrons,make-up]": [[8.5, 48.8, 1, "55% N 2p"], [8.6, 47.2, 1, "59% N 2p"], [9.6, 58.4, 1, "73% O 2p"], [10.1, 58.4, 1, "69% O 2p"], [11.3, 55.6, 1, "49% O 2p, 25% C 2p"], [12.8, 34.8, 1, "60% C 2p, 26% H 1s"], [13.0, 41.0, 2, "43% C 2p, 29% H 1s"], [13.3, 36.0, 5, "51% C 2p, 31% H 1s"], [13.6, 31.6, 2, "55% C 2p, 38% H 1s"], [14.0, 40.0, 1, "59% C 2p, 22% O 2p"], [14.1, 28.9, 2, "59% C 2p, 36% H 1s"], [14.4, 41.8, 1, "53% C 2p, 26% O 2p"], [14.6, 29.8, 1, "58% C 2p, 31% H 1s"], [14.8, 33.4, 1, "54% C 2p, 25% H 1s"], [15.4, 37.4, 2, "46% C 2p, 20% H 1s"], [15.8, 30.6, 1, "53% C 2p"], [16.3, 33.6, 2, "49% C 2p"], [16.6, 31.7, 2, "52% C 2p, 20% H 1s"], [16.8, 32.8, 1, "52% C 2p, 20% H 1s"], [18.9, 39.0, 2, "31% C 2p, 29% H 1s"], [20.2, 40.9, 2, "29% H 1s, 29% C 2p"], [23.0, 38.3, 4, "46% C 2s, 28% H 1s"], [24.2, 41.8, 2, "46% C 2s, 20% H 1s"], [28.8, 51.2, 2, "39% N 2s, 24% C 2s"], [29.8, 62.4, 1, "46% O 2s, 25% C 2s"], [31.0, 69.5, 1, "59% O 2s"], [280.3, 435.5, 10, "99% C 1s", "DFT's"], [392.4, 601.4, 2, "100% N 1s", "DFT's"], [522.9, 793.8, 2, "100% O 1s", "DFT's"]], "BEB_cross_section_Å²": {"10 eV": 0.234, "12 eV": 0.738, "15 eV": 2.15, "20 eV": 6.03, "30 eV": 12.0, "50 eV": 17.2, "70 eV": 18.5, "100 eV": 18.1, "200 eV": 14.6, "500 eV": 8.62, "1000 eV": 5.24}, "its_peak": {"eV": 77, "Å²": 18.5}, "BEB_rate_coefficient_for_Maxwellian_electrons_m³_per_s": {"kT = 2 eV": 4.4e-16, "kT = 3 eV": 3.4e-15, "kT = 5 eV": 2.2e-14, "kT = 10 eV": 1.2e-13}, "agreement": "Its first level, at 8.46 eV, is 4% above ωB97M-V's vertical ionisation energy. Its peak is 13% above that on Hartree–Fock's levels, and its rate at kT = 3 eV is 24% above theirs."}, "in_ωB97M-V": {"dipole_moment_D": 2.08, "mean_polarisability_Å³": 12.7}, "atoms_in_ωB97X-D3(BJ)_Å": "C 0.000 0.000 0.000; C -1.519 0.180 0.092; O -1.990 0.118 1.351; C -2.205 -1.011 -0.740; N -3.627 -1.025 -0.808; C -4.282 -1.469 0.407; C -4.224 0.166 -1.383; H 0.298 -0.968 0.432; H 0.340 0.046 -1.047; H 0.507 0.798 0.562; H -1.834 1.115 -0.423; H -1.845 -1.953 -0.302; H -1.781 -0.905 -1.753; H -4.117 -0.764 1.248; H -3.889 -2.452 0.704; H -5.363 -1.568 0.228; H -3.712 0.426 -2.322; H -4.176 1.041 -0.703; H -5.283 -0.027 -1.613", "run_times": ["ωB97X-D3(BJ) relaxations of a neutral species, with its vibrations, and its single points in four functionals and with spin–orbit coupling, and its ions at that structure, its Hartree–Fock orbitals and its dipole in small fields, in PySCF (19 atoms): 1,452 s on 8 vCPUs (AMD EPYC).", "ωB97X-D3(BJ) single points of a neutral and its cation, with the neutral's Hartree–Fock orbitals and G0W0 levels, in PySCF (19 atoms): 134 s on 8 vCPUs (Intel Xeon)."]}